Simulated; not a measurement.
{"formula": "C8H14N2O9", "space_group": "P2_1", "property": "Bader charges", "method": {"name": "r²SCAN+rVV10, with Bader's analysis of the density", "program": "our DFT code", "known_error": "In our tests on over 100 crystals, our DFT code's and VASP's mean charges of an element differed by 0.01 e in the median, and by about 0.3 e at most, in perchlorates, where our DFT code's match a calculation with all the electrons."}, "notes": ["Sites are numbered by element in the order of the structure's list, and are given only where an element's atoms differ by 0.05 e or more.", "A Bader charge is not an oxidation state: in a salt it's usually smaller, and in an alloy it also counts how the atoms share the space.", "Our own script averages the atoms' charges, and gives any maximum of the density on a bond between two like atoms of a non-metal or metalloid to those atoms.", "The remaining notes are on the crystal's structure and ground state.", "In a crystal of molecules, the gap in r²SCAN+rVV10 was typically 35 to 45% narrower than by G₀W₀ in our tests."], "structure": {"cell": {"a": 5.026, "b": 9.253, "c": 11.549, "beta": 93.79}, "sites": [["C", "2a", 0.0099, -0.0054, 0.1934], ["C", "2a", 0.0429, 0.9592, 0.6903], ["C", "2a", 0.0724, 0.5, 0.0191], ["C", "2a", 0.1065, 0.3681, 0.5146], ["C", "2a", 0.1245, 0.8952, 0.5764], ["C", "2a", 0.1463, 0.9865, 0.0772], ["C", "2a", 0.2223, 0.0177, 0.2912], ["C", "2a", 0.2888, 0.992, 0.7677], ["H", "2a", 0.0711, 0.5569, 0.3298], ["H", "2a", 0.0778, 0.3815, 0.2651], ["H", "2a", 0.0897, 0.391, 0.7929], ["H", "2a", 0.214, 0.7037, 0.6696], ["H", "2a", 0.2271, 0.6892, 0.5264], ["H", "2a", 0.2427, 0.8811, 0.0713], ["H", "2a", 0.2577, 0.9707, 0.5358], ["H", "2a", 0.2518, 0.1816, 0.0355], ["H", "2a", 0.3296, 0.598, 0.8519], ["H", "2a", 0.3962, 0.4061, 0.0865], ["H", "2a", 0.3249, 0.1916, 0.6979], ["H", "2a", 0.4747, 0.7682, 0.6044], ["H", "2a", 0.4232, 0.6403, 0.1949], ["H", "2a", 0.471, 0.4338, 0.6261], ["O", "2a", 0.0959, 0.6077, 0.0801], ["O", "2a", 0.0842, 0.2647, 0.5819], ["O", "2a", 0.1652, 0.613, 0.8031], ["O", "2a", 0.2356, 0.3898, 0.0238], ["O", "2a", 0.2224, 0.1239, 0.3543], ["O", "2a", 0.2971, 0.4583, 0.5177], ["O", "2a", 0.3394, 0.0954, 0.0683], ["O", "2a", 0.4006, 0.9146, 0.3007], ["O", "2a", 0.3776, 0.8955, 0.8357], ["N", "2a", 0.2722, 0.7569, 0.5958], ["N", "2a", 0.4065, 0.1183, 0.7559]], "relaxed_in": "r²SCAN+rVV10", "starting_structure": "a measured one from the Crystallography Open Database"}, "values": {"mean_charges_e": {"C": 1.01, "H": 0.4, "O": -1.24, "N": -1.24}, "charges_of_unlike_sites_e": {"C1": 0.54, "C2": 0.0, "C3": 1.71, "C4": 1.76, "C5": 0.29, "C6": 0.55, "C7": 1.71, "C8": 1.53, "H1": 0.1, "H2": 0.07, "H3": 0.09, "H4": 0.53, "H5": 0.5, "H6": 0.1, "H7": 0.11, "H8": 0.63, "H9": 0.64, "H10": 0.66, "H11": 0.51, "H12": 0.48, "H13": 0.49, "H14": 0.65, "O1": -1.25, "O2": -1.27, "O3": -1.19, "O4": -1.26, "O5": -1.25, "O6": -1.28, "O7": -1.19, "O8": -1.25, "O9": -1.25, "N1": -1.14, "N2": -1.34}, "mean_basin_volumes_Å3": {"C": 5.6, "H": 3.5, "O": 16.0, "N": 14.5}}, "ground_state": {"method": "r²SCAN+rVV10", "program": "our DFT code", "energy_above_hull_meV_per_atom": 132, "magnetic_order": "none"}, "notes_on_the_results": {"notes": ["The remaining notes are on the crystal's structure and ground state.", "Its volume ends 8% smaller than in the measured structure from which it began. The calculation leaves out thermal and zero-point expansion."]}, "run_times": {"this_property": ["Our DFT code, r²SCAN+rVV10 single point with Bader charges (66 atoms, 72 k-points): 44 s on 16 vCPUs (Intel Xeon)."]}}